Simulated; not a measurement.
{"formula": "CaMn5O7", "space_group": "P2_1/m", "property": "band gap", "method": {"name": "HSE06, without phonons or spin–orbit coupling", "program": "dft", "known_error": "In our tests on 44 magnetic insulators of 3d metals, HSE06 missed the measured gap, mostly an edge of absorption, by 0.7 eV on average, and was usually too wide."}, "notes": ["Those differ slightly, which adds to the error of any difference between the runs, and can by itself fail a check.", "Whether the gap is direct is judged in the zone of the magnetic cell, which is twice as large as the crystal's primitive cell and folds its bands.", "The remaining notes are on the crystal's structure and ground state.", "r²SCAN+U can choose the wrong magnetic order, or give one to a crystal that really has none.", "With a U, an order of the d orbitals can distort a crystal far more than it really does."], "values": {"band_gap_eV": 1.91, "gap_type": "direct", "least_direct_gap_eV": 1.91, "sizes_of_the_largest_moments_within_atomic_spheres_μB": {"Mn": 4.17}}, "structure": {"cell": {"a": 3.123, "b": 18.165, "c": 5.278, "beta": 103.2}, "sites": [["Ca", "2e", 0.1389, 0.25, 0.4112], ["Mn", "2a", 0, 0, 0], ["Mn", "4f", 0.3111, 0.5739, 0.5494], ["Mn", "4f", 0.4037, 0.1543, 0.9236], ["O", "2e", 0.5106, 0.25, 0.1007], ["O", "4f", 0.0156, 0.1031, 0.1907], ["O", "4f", 0.2184, 0.6633, 0.3629], ["O", "4f", 0.3851, 0.0275, 0.709]], "relaxed_in": "r²SCAN+U (U = 1.7 eV on Mn)", "starting_structure": "a calculated one from the Materials Project"}, "ground_state": {"method": "r²SCAN+U", "program": "dft", "energy_above_hull_meV_per_atom": 36, "band_gap_eV": 0.79, "magnetic_order": "antiferromagnetic"}, "notes_on_the_results": {"notes": ["The remaining notes are on the crystal's structure and ground state.", "The search for its ground state included starts in which octahedra of Mn had been given a Jahn–Teller distortion, and the lowest state came from those. Other distortions weren't searched for, so the crystal may be unstable against one.", "Its competing phases had fewer starts in their searches, so one with Mn may have a lower state too, which would raise the energy above the hull."]}, "run_times": {"this_property": ["HSE06 single point with band energies (52 atoms, 12 k-points, bands at 6 k-points, spin-polarised): 5.2 min on 32 vCPUs (Intel Xeon).", "PBEsol+U single point (52 atoms, 6 k-points, spin-polarised): 24 s on 4 vCPUs (Intel Xeon).", "PBEsol+U single point (52 atoms, 6 k-points, spin-polarised): 35 s on 16 vCPUs (Intel Xeon).", "PBEsol+U search for the lowest filling of the orbitals (52 atoms, 6 k-points, spin-polarised, light settings): 53 s on 4 vCPUs (Intel Xeon).", "HSE06 single point with band energies (52 atoms, 12 k-points, bands at 6 k-points, spin-polarised): 23 min on 32 vCPUs (Intel Xeon).", "Together these used 15 vCPU-hours."]}}